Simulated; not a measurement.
{"formula": "SrZnCl4", "space_group": "I4_1/a", "property": "band gap under pressure", "method": {"name": "r²SCAN+rVV10, from cells of slightly less and more volume with the shape and atoms relaxed, at 0 K", "program": "dft", "known_error": "In our tests of r²SCAN on nine mostly stiff crystals without moments, the gap's dE/d ln V was on average 1.0 eV from the measured one and its dE/dP 7 meV per GPa, though a soft crystal's error per GPa can be many times that."}, "notes": ["The remaining notes are on the crystal's structure and ground state.", "The gap of a halide in r²SCAN+rVV10 is typically 25 to 35% too narrow, by our tests."], "caution": "The crystal's structure or ground state is in some doubt; see the notes after the results.", "values": {"gap_slope_with_pressure_meV_per_GPa": 95.4, "gap_slope_with_log_volume_eV": -3.84, "least_direct_gap_slope_with_log_volume_eV": -3.84, "hydrostatic_bulk_modulus_GPa": 40.3}, "structure": {"origin_choice": 2, "cell": {"a": 6.468, "c": 14.276}, "sites": [["Sr", "4a", 0, 0.25, 0.125], ["Zn", "4b", 0, 0.25, 0.625], ["Cl", "16f", 0.1572, 0.0078, 0.2927]], "relaxed_in": "r²SCAN+rVV10", "starting_structure": "a calculated one from the Materials Project"}, "ground_state": {"method": "r²SCAN+rVV10", "program": "dft", "energy_above_hull_meV_per_atom": 0, "band_gap_eV": 5.21, "magnetic_order": "none"}, "notes_on_the_results": {"notes": ["With 2% less and more volume (steps of 0.02 in ln V), and the shape and atoms relaxed, the pressure changes by +0.84 and −0.77 GPa, which is a bulk modulus of 40.3 GPa. Each 1% of volume changes a by 0.29% and c by 0.42%.", "The r²SCAN+rVV10 gap changes by +77 meV when squeezed and by −77 meV when stretched, so dE/d ln V is −3.84 eV and dE/dP is 95.4 meV per GPa.", "The gap stays direct, so the least direct gap has nearly the same slope.", "The remaining notes are on the crystal's structure and ground state.", "Only estimates put some other structures of this formula higher, so one may still be lower. They rest partly on a stored DFT result in the DFT code's r²SCAN, shifted by a fit to the scale of the DFT code's r²SCAN+rVV10, and partly on a structure that a learned potential relaxed, and DFT didn't."]}, "run_times": {"this_property": ["r²SCAN+rVV10 relaxation in a fixed cell, 5 runs (12 atoms, 128 k-points): from 7 s (1 step) to 11 s (3 steps) on 16 vCPUs (AMD EPYC), summing to 48 s.", "r²SCAN+rVV10 single point with band energies (12 atoms, 32 k-points, bands at 37 k-points): 14 s on 4 vCPUs (AMD EPYC).", "r²SCAN+rVV10 single point with band energies, 2 runs (12 atoms, 32 k-points, bands at 37 k-points): 5 to 8 s each on 16 vCPUs (AMD EPYC).", "Together these used 17 vCPU-minutes."]}}